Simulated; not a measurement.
{"formula": "C14H12CoN4", "space_group": "C2/c", "property": "Bader charges", "method": {"name": "r²SCAN+rVV10, with Bader's analysis of the density", "program": "our DFT code", "known_error": "In our tests on over 100 crystals, our DFT code's and VASP's mean charges of an element differed by 0.01 e in the median, and by about 0.3 e at most, in perchlorates, where our DFT code's match a calculation with all the electrons."}, "notes": ["Sites are numbered by element in the order of the structure's list, and are given only where an element's atoms differ by 0.05 e or more.", "A Bader charge is not an oxidation state: in a salt it's usually smaller, and in an alloy it also counts how the atoms share the space.", "Our own script averages the atoms' charges, and gives any maximum of the density on a bond between two like atoms of a non-metal or metalloid to those atoms.", "The remaining notes are on the crystal's structure and ground state.", "Without a U, the gap in r²SCAN+rVV10 of a compound with moments on an open d shell can be several times too narrow.", "r²SCAN+rVV10 can choose the wrong magnetic order, or give one to a crystal that really has none."], "caution": "The crystal's structure or ground state is in some doubt; see the notes after the results.", "values": {"mean_charges_e": {"Co": 1.27, "C": 0.12, "N": -0.86, "H": 0.04}, "charges_of_unlike_sites_e": {"C1": 0.45, "C2": 0.45, "C3": -0.02, "C4": -0.01, "C5": 0.0, "C6": 0.0, "C7": -0.05, "H1": 0.08, "H2": 0.09, "H3": 0.02, "H4": 0.01, "H5": 0.03, "H6": 0.04}, "mean_basin_volumes_Å3": {"Co": 12.7, "C": 10.1, "N": 13.0, "H": 6.6}}, "structure": {"cell": {"a": 24.757, "b": 7.511, "c": 7.214, "beta": 89.92}, "sites": [["Co", "4e", 0, 0.0314, 0.25], ["C", "8f", 0.0979, 0.2229, 0.1268], ["C", "8f", 0.1037, 0.1341, 0.8384], ["C", "8f", 0.1348, 0.2083, 0.9803], ["C", "8f", 0.1981, 0.3306, 0.647], ["C", "8f", 0.1933, 0.2338, 0.9851], ["C", "8f", 0.2237, 0.2877, 0.8298], ["C", "8f", 0.2207, 0.1968, 0.1505], ["N", "8f", 0.0495, 0.1566, 0.0779], ["N", "8f", 0.0535, 0.1002, 0.8982], ["H", "8f", 0.1042, 0.2727, 0.2657], ["H", "8f", 0.1154, 0.0988, 0.6993], ["H", "8f", 0.1604, 0.4048, 0.664], ["H", "8f", 0.1884, 0.2086, 0.5708], ["H", "8f", 0.1974, 0.1493, 0.2683], ["H", "8f", 0.2253, 0.4089, 0.5606]], "relaxed_in": "r²SCAN+rVV10", "starting_structure": "a measured one from the Crystallography Open Database"}, "ground_state": {"method": "r²SCAN+rVV10", "program": "our DFT code", "energy_above_hull_meV_per_atom": 210, "magnetic_order": "antiferromagnetic"}, "notes_on_the_results": {"notes": ["The basins leave out 15% of the cell, where the density is under 0.001 electrons per bohr³.", "The remaining notes are on the crystal's structure and ground state.", "The crystal's relaxation moved far from the starting structure.", "Its volume ends 12% smaller and its cell's b ends 14% shorter than in the measured structure from which it began, which is beyond the usual error."]}, "run_times": {"this_property": ["Our DFT code, r²SCAN+rVV10 single point with Bader charges (62 atoms, 60 k-points, spin-polarised): 1.9 min on 16 vCPUs (AMD EPYC)."]}}